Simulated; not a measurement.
{"formula": "KCo2Se2", "space_group": "I4/mmm", "property": "phonon spectrum", "method": {"name": "harmonic phonons by finite displacements in r²SCAN", "program": "The DFT code for the forces and phonopy 4.13 for the interpolation, with our own scripts for the force constants and sums", "known_error": "In our tests of r²SCAN on magnetic insulators, mostly with a U, the highest optical frequency at Γ, without any longitudinal shift, was typically 1% from the measured one and at worst 35% (17 crystals), and the entropy, which lacks the spins' part, up to 22% too low (4)."}, "notes": ["The force constants are from frozen waves at 6 distinct wavevectors, on a superlattice that is at least 10 Å across.", "In its magnetic state the force constants repeat in a cell 2 times the primitive one, in which modes are counted.", "The LO–TO splitting is from Born charges and ε∞ found by perturbation theory with PBEsol+U, on the crystal as relaxed in PBEsol+U, with a U of 3.32 eV on Co, so the longitudinal modes and the highest frequency are less sure than the rest.", "The modes are counted in a larger cell than the crystal's primitive one, and each wave holds several of the crystal's own. So Γ, the zone's boundary and a wave that doubles the cell are here the larger cell's, and no frequency counts as the crystal's value at one of those.", "The sums over the modes are given whether or not the crystal survives to each temperature, and leave out anharmonicity, thermal expansion and the spins' part.", "An instability between the calculated wavevectors could be missed, as could a weak one to a uniform strain.", "The Debye temperature is that of a Debye spectrum with the same mean frequency, and can lie far from the usual one, which rests on the sound waves.", "The dispersion's lines are in the reciprocal axes of the conventional cell, and run from Γ up to the wave that doubles the cell in which modes are counted, so each point also has the modes that are folded onto it. A point with * is interpolated, which is least sure for the lowest branches, and can make a real mode imaginary. At ζ = 0 the longitudinal modes have their shift for that direction. The moments make some equivalent directions unlike. Each line is only one of those, and its indices don't say which.", "Wavevectors q are in the reciprocal axes of the conventional cell.", "The remaining notes are on the crystal's structure and ground state.", "r²SCAN's large moments can open a gap in a chalcogenide or pnictide of Fe, Co or Ni that is really a metal, as FeSe is, though a real gap may also be over twice as wide.", "r²SCAN can choose the wrong magnetic order, or give one to a crystal that really has none.", "r²SCAN puts the magnetic metals Cr, Fe and Co too low in energy beside many of their compounds, so this crystal's energy above the hull may be too high."], "caution": "Some of these results are doubtful; see the notes after them.", "structure": {"cell": {"a": 3.817, "c": 14.336}, "sites": [["K", "2a", 0, 0, 0], ["Co", "4d", 0, 0.5, 0.25], ["Se", "4e", 0, 0, 0.3561]], "relaxed_in": "r²SCAN", "starting_structure": "a calculated one from the Materials Project"}, "values": {"has_imaginary_modes": false, "highest_frequency_cm-1": 252, "dispersion_in_the_larger_cell_cm-1": {"(ζ, 0, 0)": {"ζ = 0": [0, 0, 0, 79, 87, 89, 95, 97, 99, 112, 116, 120, 123, 124, 129, 139, 140, 168, 174, 178, 183, 192, 197, 205, 207, 209, 223, 227, 243, 250], "ζ = 1/2*": [68, 69, 74, 78, 83, 84, 86, 86, 89, 96, 96, 98, 127, 136, 142, 142, 145, 151, 181, 184, 195, 197, 204, 205, 216, 217, 223, 224, 237, 240], "ζ = 1": [32, 34, 58, 72, 79, 82, 85, 89, 109, 118, 120, 125, 126, 127, 133, 135, 139, 169, 172, 178, 178, 196, 197, 200, 205, 211, 226, 227, 248, 249]}, "(ζ, ζ, 0)": {"ζ = 0": [0, 0, 0, 79, 87, 89, 97, 97, 97, 112, 116, 120, 123, 124, 129, 139, 140, 168, 174, 178, 186, 192, 197, 202, 206, 209, 223, 227, 243, 250], "ζ = 1/4*": [52, 58, 69, 76, 80, 88, 99, 99, 109, 113, 114, 119, 120, 131, 133, 134, 156, 156, 165, 169, 184, 186, 210, 210, 211, 212, 223, 224, 249, 251], "ζ = 1/2": [32, 34, 58, 72, 79, 82, 85, 89, 109, 118, 120, 125, 126, 127, 133, 135, 139, 169, 172, 178, 178, 196, 197, 200, 205, 211, 226, 227, 248, 249]}, "(0, 0, ζ)": {"ζ = 0": [0, 0, 0, 79, 87, 89, 94, 97, 97, 116, 120, 122, 124, 129, 139, 140, 142, 168, 174, 178, 180, 192, 197, 202, 205, 209, 223, 227, 250, 250], "ζ = 1/2*": [21, 22, 38, 80, 81, 87, 87, 89, 106, 118, 120, 123, 127, 129, 134, 137, 139, 170, 172, 178, 179, 194, 197, 201, 205, 210, 225, 227, 249, 249], "ζ = 1": [32, 34, 58, 72, 79, 82, 85, 89, 109, 118, 120, 125, 126, 127, 133, 135, 139, 169, 172, 178, 178, 196, 197, 200, 205, 211, 226, 227, 248, 249]}}, "density_of_states": {"bin_width_cm-1": 20, "percent_of_modes": [0, 1, 4, 10, 12, 13, 12, 7, 8, 7, 14, 6, 5]}, "mean_frequency_cm-1": 145, "mean_frequency_by_element_cm-1": {"K": 106, "Co": 161, "Se": 149}, "debye_temperature_of_the_mean_frequency_K": 278, "widest_gap_cm-1": 0, "zero_point_energy_meV_per_atom": 27.0, "vibrational_free_energy_meV_per_atom": {"50 K": 26, "100 K": 22, "200 K": 0, "298 K": -33, "600 K": -178, "1000 K": -429}, "vibrational_entropy_J_per_K_mol_atoms": {"50 K": 4.4, "100 K": 13.4, "200 K": 27.5, "298 K": 36.8, "600 K": 53.8, "1000 K": 66.5}, "isochoric_heat_capacity_J_per_K_mol_atoms": {"50 K": 8.7, "100 K": 17.4, "200 K": 22.5, "298 K": 23.8, "600 K": 24.7, "1000 K": 24.8}, "isochoric_specific_heat_at_298_K_J_per_g_K": 0.378, "mean_on_site_force_constant_N_per_m": {"K": 27, "Co": 103, "Se": 119}, "rms_displacement_along_one_axis_at_298_K_Å": {"K": 0.144, "Co": 0.105, "Se": 0.101}, "rms_displacement_along_one_axis_at_0_K_Å": {"K": 0.066, "Co": 0.047, "Se": 0.043}, "rms_displacement_by_axis_at_298_K_Å": {"K": {"c": 0.159, "perpendicular to c": 0.136}, "Co": {"c": 0.118, "perpendicular to c": 0.098}, "Se": {"c": 0.104, "perpendicular to c": 0.099}}}, "ground_state": {"method": "r²SCAN", "program": "dft", "energy_above_hull_meV_per_atom": 45, "magnetic_order": "antiferromagnetic", "kind_of_order_is_decided_in_this_method": false}, "notes_on_the_results": {"notes": ["Those differ slightly, which adds to the error of any difference between the runs, and can by itself fail a check.", "At Γ the optical modes are at 79, 87, 89, 94, 97, 97, 112, 115, 120, 123, 124, 129, 139, 139, 168, 174, 178, 180, 192, 197, 202, 205, 209, 223, 227, 243 and 250 cm⁻¹. That is without the field of a longitudinal wave, which raises no mode above the highest.", "On the zone's boundary, where a wave doubles the cell, the lowest mode at each point is 32 cm⁻¹ at q = (0, 0, 1), 53 cm⁻¹ at q = (1/4, 1/4, 0), 55 cm⁻¹ at q = (1/4, 1/4, 1/2), 60 cm⁻¹ at q = (1/4, 1/4, 1) and 68 cm⁻¹ at q = (1/2, 0, 1/2). The softest has 54% of its kinetic energy on Se and 46% on Co, and moves the atoms mostly perpendicular to c.", "The spectrum has no gap wider than 6 cm⁻¹.", "The forces are those of its calculated antiferromagnetic order at 0 K.", "The remaining notes are on the crystal's structure and ground state.", "In its magnetic order, a distortion strains the crystal by up to 0.4% and shifts atoms by up to 0.09 Å, which is averaged out in the structure that is given."]}, "run_times": {"this_property": ["r²SCAN single point, 47 runs (spin-polarised): from 90 s (20 atoms, 128 k-points) to 10 min (40 atoms, 64 k-points) on 16 vCPUs, summing to 3.0 h.", "PBEsol+U single point (20 atoms, 45 k-points, spin-polarised): 44 s on 4 vCPUs (AMD EPYC).", "PBEsol+U search for the lowest filling of the orbitals, 3 runs (20 atoms, 9 k-points, spin-polarised, light settings): 74 s to 12 min each on 4 vCPUs (AMD EPYC), summing to 18 min.", "PBEsol+U single point, 5 runs (20 atoms, spin-polarised): from 27 s (24 k-points, light settings) to 2.0 min (45 k-points) on 4 vCPUs (AMD EPYC), summing to 6.2 min.", "PBEsol+U single point (20 atoms, 192 k-points, spin-polarised): 2.2 min on 16 vCPUs (Intel Xeon).", "PBEsol+U relaxation, 4 runs (20 atoms, spin-polarised): from 72 s (108 k-points, 2 steps) to 1.9 min (48 k-points, 10 steps) on 16 vCPUs (AMD EPYC), summing to 6.1 min.", "PBEsol+U single point with band energies, 2 runs (20 atoms, 108 k-points, spin-polarised): 56 s (bands at 15 k-points) and 96 s (bands at 104 k-points) on 16 vCPUs (AMD EPYC).", "PBEsol+U DFPT permittivity and Born charges with their ground state (20 atoms, 108 k-points, 432-point k-mesh for the field's response in a reduced basis, spin-polarised): 29 min on 32 vCPUs (Intel Xeon).", "phonopy, phonon spectrum and thermal properties from given force constants (10 atoms): 2 s on 4 vCPUs (AMD EPYC).", "phonopy, phonon density of states from given force constants (10 atoms): 2 s on 4 vCPUs (AMD EPYC).", "phonopy, phonon dispersion from given force constants (10 atoms): 1 s on 4 vCPUs (AMD EPYC).", "Together these used 69 vCPU-hours."]}}